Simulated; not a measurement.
{"formula": "NaLi3SiO4", "space_group": "I4_1/a", "property": "point defect", "of": {"defect": "F on O's site", "site": ["O", "16f", 0.0519, 0.4234, 0.7009]}, "method": {"name": "HSE06 supercell at one k-point, with the atoms held where r²SCAN left them after a search in PBEsol, and corrected for its size", "program": "VASP 6.6.1, with our DFT code for the band gap and the permittivities, and pydefect 0.10.1 for the correction"}, "notes": ["Only the nearest neighbours are listed, so longer bonds may be left out.", "The remaining notes are on the crystal's structure and ground state.", "The gap in r²SCAN is typically 20 to 30% too narrow, by our tests."], "caution": "Some of these results are doubtful; see the notes after them.", "structure": {"origin_choice": 2, "cell": {"a": 10.731, "c": 12.571}, "sites": [["Na", "16f", 0.2214, 0.0136, 0.4046], ["Li", "16f", 0.0003, 0.385, 0.3212], ["Li", "16f", 0.0201, 0.092, 0.056], ["Li", "16f", 0.03, 0.0895, 0.5632], ["Si", "16f", 0.0383, 0.0691, 0.8054], ["O", "16f", 0.0397, 0.3982, 0.9138], ["O", "16f", 0.0519, 0.4234, 0.7009], ["O", "16f", 0.0829, 0.4235, 0.1834], ["O", "16f", 0.0951, 0.4138, 0.453]], "relaxed_in": "r²SCAN", "starting_structure": "a measured one from the Crystallography Open Database"}, "values": {"host_band_gap_eV": 6.47, "stable_charges": [1, -1], "transition_levels": [{"charges": "+1/-1", "above_valence_band_eV": 5.2, "below_conduction_band_eV": 1.27}]}, "ground_state": {"method": "r²SCAN", "program": "our DFT code", "energy_above_hull_meV_per_atom": 0, "magnetic_order": "none"}, "notes_on_the_results": {"notes": ["Charges from +1 to −1 were calculated, in a supercell of 72 atoms whose images lie 9.9 Å apart. There, at one mean-value k-point, away from Γ, VASP relaxed 14 defect structures with PBEsol, and then, with r²SCAN, the best at each charge that the defect held. A relaxation stops, often at its first step in the second functional, once it is predicted to gain under 4 meV more in the first or 8 meV in the second, and that gain is counted. One that runs out of steps may have up to 50 meV left. The size correction (after Kumagai and Oba) uses a static permittivity of 7.4 to 8.1 by axis. Of three sites it is on the one that is lowest at a charge of +1, by 0.09 and 0.10 eV in PBEsol. Its other charges were started only there, and on another site its levels may differ. Of the four sites that O has, only three were calculated.", "VASP then ran HSE06 on three of the defect's structures and on the perfect cell, with the atoms held. Those are the states that were stable in r²SCAN or might become so, and the hybrid hasn't tested any other charge. The valence-band top is the perfect cell's highest level, moved by r²SCAN's step from its k-point to the true top, and the gap of 6.5 eV is HSE06's by our DFT code.", "As the Fermi level rises through the gap, the defect's charge goes from +1 to −1. (+1/−1) lies 5.20 eV above the valence-band top and 1.27 eV below the conduction-band bottom. It takes more than one electron at once (negative U), and there the charge 0 lies 0.37 eV higher.", "Counting from the valence-band top, the study from r²SCAN's energies, in the same gap, has (+1/−1) at 5.14 eV.", "At a charge of +1, it has 1 Si at 1.71 Å and 2 Li at 2.03 Å, where O had 1 Si at 1.63 Å, 3 Li at 1.94 to 2.15 Å and 1 Na at 2.45 Å (of which 1 Na is now 2.89 Å away and 1 Li is now 2.55 Å away). At a charge of −1, it has 3 Li at 1.88 to 2.10 Å and 2 Na at 2.08 to 2.28 Å, where O had 1 Si at 1.63 Å, 3 Li at 1.94 to 2.15 Å and 1 Na at 2.45 Å (of which 1 Si is now 2.82 Å away), and lies 1.3 Å off the site, and one Na atom has moved 0.9 Å away from the defect's site.", "HSE06 often makes so wide a gap too narrow, by a few tenths of an eV or, in the widest, by over 2 eV, so levels may lie further from one edge or both than is given, and one just inside the true gap may be missed."], "on_the_method": {"known_error": "Twenty donors' levels were 0.13 eV from measured ones on average, but the eight deeper than 0.1 eV were 0.3 off and the worst 1.2."}}, "run_times": {"this_property": ["Our DFT code, r²SCAN single point (72 atoms, 16 k-points): 7 s on 16 vCPUs (AMD EPYC).", "Our DFT code, HSE06 single point with band energies (72 atoms, 2×2×2 k-mesh, bands at 2 k-points): 4.9 min on 16 vCPUs (AMD EPYC).", "Our DFT code, r²SCAN single point with band energies (72 atoms, 3×3×3 k-mesh, bands at 4 k-points): 11 s on 16 vCPUs (AMD EPYC).", "Our DFT code, r²SCAN DFPT Γ-point phonons, permittivity and Born charges with their ground state (72 atoms, 16 k-points, further k-points of its own for the field's response): 4.5 min on 16 vCPUs (AMD EPYC).", "pydefect, finite-size charge corrections, 15 runs: 2 to 3 s each on 4 vCPUs (AMD EPYC), summing to 40 s.", "Its runs, timed or not, include those on the perfect crystal, and the semilocal search for the defect's structures."]}}